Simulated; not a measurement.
{"formula": "Rh2GeSi", "space_group": "P2_1/m", "property": "orbital make-up of the electronic states", "method": {"name": "r²SCAN, with Löwdin's projections of the states", "program": "our DFT code", "known_error": "In our tests on 61 crystals, our DFT code and VASP agreed within 0.05 eV on a centre and 1 point on a share nine times in ten, but another choice of orbitals often changes a share by 10 to 60% of itself, and typically moves a centre by 0.1 eV, or by 0.3 for an early metal's d and 0.7 for a metal's p."}, "notes": ["Our DFT code projects the states on free atoms' orbitals, made orthogonal by Löwdin's method, and our own script averages over energy, so counts and shares are approximate.", "A shell's centre is the mean energy of the middle 80% of its filled states, over all its element's atoms, and its marks are the means around their 10% and 90% points. Its count includes its share of the bonds, so a formally empty shell has one too.", "Energies are from the Fermi level, and states are counted down to −12 eV, or −17 for Ge 4s, Ge 4p and Si 3p. A shell may have gaps between its marks, so its centre is a mean and needn't be a level. Weight in a distant band can pull a mark far out, and the centre too.", "Densities of states are of both spins, and are converged to about 5%, except beside narrow peaks and in dips. Those at the Fermi level are averaged over about 0.1 eV, so beside a steep edge they take in its tail.", "The rest of the states lies in shells that aren't named, such as most elements' outer s, or in no orbital, as between the atoms. Most metals' empty p shells aren't projected on, so their neighbours' counts and shares take in part of that weight."], "values": {"filled_shells": {"Rh 4d": {"electrons_per_atom": 8.4, "centre_eV": -3.03, "lower_mark_eV": -5.6, "upper_mark_eV": -1.1}, "Ge 4s": {"electrons_per_atom": 1.4, "centre_eV": -9.09, "lower_mark_eV": -11.6, "upper_mark_eV": -3.5}, "Ge 4p": {"electrons_per_atom": 2.6, "centre_eV": -3.96, "lower_mark_eV": -7.9, "upper_mark_eV": -1.0}, "Si 3p": {"electrons_per_atom": 2.6, "centre_eV": -4.14, "lower_mark_eV": -7.7, "upper_mark_eV": -1.1}}, "states_at_the_fermi_level_per_eV_per_atom": 0.41, "mean_states_per_eV_per_atom_in_ranges_from_the_fermi_level": {"−1.5 to 0 eV": 0.64, "−0.3 to 0 eV": 0.5, "0 to 0.3 eV": 0.27, "0 to 1.5 eV": 0.27}, "shares_at_the_fermi_level_percent": {"Rh 4d": 63, "Ge 4p": 16, "Si 3p": 11, "Ge 4s": 3, "the rest": 7}, "states_at_the_fermi_level_per_eV_per_atom_of_its_element": {"Rh 4d": 0.52, "Ge 4s": 0.046, "Ge 4p": 0.26, "Si 3p": 0.18}}, "structure": {"cell": {"a": 5.598, "b": 3.181, "c": 6.45, "beta": 90.29}, "sites": [["Rh", "2e", 0.0011, 0.25, 0.2142], ["Rh", "2e", 0.5043, 0.25, 0.3068], ["Ge", "2e", 0.6897, 0.25, 0.9402], ["Si", "2e", 0.1869, 0.25, 0.5593]], "relaxed_in": "r²SCAN", "starting_structure": "a calculated one from the Open Quantum Materials Database"}, "ground_state": {"method": "r²SCAN", "program": "our DFT code", "energy_above_hull_meV_per_atom": 6, "magnetic_order": "none"}, "notes_on_the_results": {"notes": ["Within 1.5 eV of the Fermi level the density of states, per eV and atom and averaged over about 0.1 eV, is highest (1.11) at −1.30 eV. Within 1.5 eV of the Fermi level it is lowest (0.21) at +0.50 eV.", "The remaining notes are on the crystal's structure and ground state.", "The crystal lies 6 meV per atom above another structure of this formula, one from OQMD in space group P2_1/c."]}, "run_times": {"this_property": ["Our DFT code, r²SCAN single point with density of states (8 atoms, 462 k-points, 2,520-point k-mesh for the density of states): 25 s on 16 vCPUs (AMD EPYC)."]}}